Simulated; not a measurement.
{"formula": "MnRhAs", "space_group": "P-62m", "property": "shifts of the vibrations at Γ with pressure", "method": {"name": "harmonic modes at Γ, from force constants by displacements in r²SCAN, in cells with 2% less and more volume, with the shape and atoms relaxed, in the same magnetic order", "program": "The DFT code, with our own scripts for the modes and their slopes", "known_error": "In our only test on a metal, Sb, the slope was nearly twice the measured one, while in 14 insulators without moments, half of 62 measured slopes, all under 10 cm⁻¹ per GPa, were met within 0.4."}, "notes": ["A Grüneisen parameter is −d ln ν/d ln V, and a slope is that times the frequency over the bulk modulus, both at zero pressure and 0 K.", "In our tests, two codes' Grüneisen parameters differed by up to 0.15 for lines above 170 cm⁻¹, and mostly by up to 0.4 for those from 90 to 150, and none under 90 was compared. For a line near 90 cm⁻¹ that pressure softens fast, they were −5.9 and −4.4.", "In our tests on 20 non-magnetic metals in r²SCAN, 1.5 times the k-points along each axis changed the highest line's Grüneisen parameter by 3% or less in 18, and by 10 and 14% in the other two.", "The k-points can move a metal's low modes far: in our tests a denser mesh raised one by half in one metal, and made a large imaginary one real in another.", "The remaining notes are on the crystal's structure and ground state.", "r²SCAN can give a metal moments that are too large, or that the real one lacks, and can choose the wrong order.", "r²SCAN's large moments on Mn made several metals' volumes over 5% too large in our tests."], "caution": "Some of these results are doubtful; see the notes after them.", "values": {"highest_mode_slope_cm-1_per_GPa": 4.1, "highest_mode_gruneisen_parameter": 2.31, "least_gruneisen_parameter_of_modes_from_50_cm-1": 1.5, "modes": [{"frequency_cm-1": 90, "symmetry": "E″", "allowed_in": "Raman", "gruneisen_parameter": 4.9, "slope_cm-1_per_GPa": 3.0, "kinetic_energy_and_motion": "Rh 100%"}, {"frequency_cm-1": 92, "symmetry": "A2″", "allowed_in": "infrared", "gruneisen_parameter": 2.5, "slope_cm-1_per_GPa": 1.6, "kinetic_energy_and_motion": "As 53%, Rh 35%"}, {"frequency_cm-1": 105, "symmetry": "E′", "allowed_in": "Raman and infrared", "gruneisen_parameter": 2.6, "slope_cm-1_per_GPa": 1.9, "kinetic_energy_and_motion": "Mn 83%"}, {"frequency_cm-1": 125, "symmetry": "E′", "allowed_in": "Raman and infrared", "gruneisen_parameter": 1.6, "slope_cm-1_per_GPa": 1.4, "kinetic_energy_and_motion": "Rh 49%, As 32%, Mn 19%"}, {"frequency_cm-1": 133, "symmetry": "A1″", "allowed_in": "neither Raman nor infrared", "gruneisen_parameter": 1.5, "slope_cm-1_per_GPa": 1.3, "kinetic_energy_and_motion": "As 100%"}, {"frequency_cm-1": 135, "symmetry": "A2′", "allowed_in": "neither Raman nor infrared", "gruneisen_parameter": 1.8, "slope_cm-1_per_GPa": 1.7, "kinetic_energy_and_motion": "Rh 73%, Mn 27%"}, {"frequency_cm-1": 148, "symmetry": "A1′", "allowed_in": "Raman", "gruneisen_parameter": 2.5, "slope_cm-1_per_GPa": 2.6, "kinetic_energy_and_motion": "Mn 90%"}, {"frequency_cm-1": 153, "symmetry": "A2′", "allowed_in": "neither Raman nor infrared", "gruneisen_parameter": 2.3, "slope_cm-1_per_GPa": 2.5, "kinetic_energy_and_motion": "Mn 73%, Rh 27%"}, {"frequency_cm-1": 153, "symmetry": "E′", "allowed_in": "Raman and infrared", "gruneisen_parameter": 1.9, "slope_cm-1_per_GPa": 2.0, "kinetic_energy_and_motion": "Mn 40%, Rh 37%, As 23%"}, {"frequency_cm-1": 161, "symmetry": "E″", "allowed_in": "Raman", "gruneisen_parameter": 2.8, "slope_cm-1_per_GPa": 3.1, "kinetic_energy_and_motion": "Mn 100%"}, {"frequency_cm-1": 196, "symmetry": "A2″", "allowed_in": "infrared", "gruneisen_parameter": 2.31, "slope_cm-1_per_GPa": 3.1, "kinetic_energy_and_motion": "Mn 64%, As 35%"}, {"frequency_cm-1": 209, "symmetry": "A1′", "allowed_in": "Raman", "gruneisen_parameter": 2.08, "slope_cm-1_per_GPa": 3.0, "kinetic_energy_and_motion": "Rh 90%; stretches Rh–As"}, {"frequency_cm-1": 225, "symmetry": "E′", "allowed_in": "Raman and infrared", "gruneisen_parameter": 1.81, "slope_cm-1_per_GPa": 2.8, "kinetic_energy_and_motion": "As 65%, Mn 26%; stretches Rh–As"}, {"frequency_cm-1": 248, "symmetry": "E′", "allowed_in": "Raman and infrared", "gruneisen_parameter": 2.01, "slope_cm-1_per_GPa": 3.4, "kinetic_energy_and_motion": "As 71%, Rh 23%; stretches Rh–As"}, {"frequency_cm-1": 252, "symmetry": "E′", "allowed_in": "Raman and infrared", "gruneisen_parameter": 2.1, "slope_cm-1_per_GPa": 3.6, "kinetic_energy_and_motion": "As 63%, Rh 34%; stretches Rh–As"}, {"frequency_cm-1": 258, "symmetry": "A2″", "allowed_in": "infrared", "gruneisen_parameter": 2.31, "slope_cm-1_per_GPa": 4.1, "kinetic_energy_and_motion": "As 79%, Rh 20%; stretches Rh–As"}], "bulk_modulus_GPa": 146, "percent_change_of_axes_for_1_percent_of_volume": {"a": 0.29, "c": 0.41}}, "measured": ["Measured: bulk modulus 117.2 GPa (high-pressure X-ray diffraction)."], "structure": {"cell": {"a": 6.473, "c": 3.723}, "sites": [["Mn", "3f", 0.4104, 0, 0], ["Rh", "3g", 0.7466, 0, 0.5], ["As", "1a", 0, 0, 0], ["As", "2d", "1/3", "2/3", 0.5]], "relaxed_in": "r²SCAN", "starting_structure": "a measured one from the Crystallography Open Database"}, "ground_state": {"method": "r²SCAN", "program": "dft", "energy_above_hull_meV_per_atom": 0, "magnetic_order": "antiferromagnetic"}, "notes_on_the_results": {"notes": ["If it's really a metal, free electrons largely hide the infrared lines.", "A separate calculation of its harmonic spectrum, by frozen waves, found no imaginary mode at its own wavevectors."]}, "run_times": {"this_property": ["r²SCAN relaxation in a fixed cell, 5 runs (18 atoms, 448 k-points, spin-polarised): from 48 s (2 steps) to 78 s (3 steps) on 16 vCPUs (AMD EPYC), summing to 4.9 min.", "r²SCAN finite-difference Γ-point phonons with their ground state, 3 runs (18 atoms, 448 k-points, spin-polarised): 33 to 40 min each on 16 vCPUs (AMD EPYC), summing to 1.8 h.", "Together these used 31 vCPU-hours."]}}